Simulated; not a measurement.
{"formula": "K3SiTe3", "space_group": "C2/m", "property": "band gap", "method": {"name": "HSE06, without phonons or spin–orbit coupling, but for the values that name the coupling", "program": "dft", "known_error": "In our tests on 150 semiconductors to which it gave 1 to 4 eV, HSE06 missed the measured gap by 0.3 eV on average, and was up to about 1 eV too narrow in ionic ones."}, "notes": ["HSE06's band edges were sought on its k-mesh, at points where the ground state's bands lie at or near their edges, and where its own levels pointed to a narrower gap. So a place that symmetry doesn't fix is usually taken from those bands, and is only rough.", "The change that spin–orbit coupling makes to the gap is from HSE06 made self-consistent with it.", "In our tests on 16 gaps under 4 eV, HSE06 with the coupling was 0.2 eV narrower than measured on average, and it can be 1 eV narrower in an ionic crystal.", "Coordinates of k are in the reciprocal axes of the conventional cell."], "structure": {"cell": {"a": 9.602, "b": 13.567, "c": 8.82, "beta": 116.99}, "sites": [["K", "4e", 0.25, 0.25, 0], ["K", "4h", 0, 0.1579, 0.5], ["K", "4i", 0.2923, 0, 0.3249], ["Si", "4i", 0.3921, 0, 0.8605], ["Te", "4i", 0.1361, 0, 0.8783], ["Te", "8j", 0.0977, 0.3483, 0.2983]], "relaxed_in": "r²SCAN+rVV10", "starting_structure": "a measured one from the Crystallography Open Database"}, "values": {"band_gap_eV": 2.62, "gap_type": "indirect", "valence_top_at": "zone-boundary point k = (0, 1, 0)", "conduction_bottom_at": "near k = (0.35, 0, 0.33)", "least_direct_gap_eV": 2.88, "least_direct_gap_at": "near k = (0.39, 0, 0.3)", "band_gap_with_spin_orbit_eV": 2.54, "least_direct_gap_with_spin_orbit_eV": 2.76}, "ground_state": {"method": "r²SCAN+rVV10", "program": "dft", "energy_above_hull_meV_per_atom": 0, "band_gap_eV": 2.19, "band_gap_with_spin_orbit_eV": 2.12, "magnetic_order": "none"}, "run_times": {"this_property": ["HSE06 single point with band energies (14 atoms, 3×3×3 k-mesh, bands at 7 k-points): 28 s on 32 vCPUs (AMD EPYC).", "HSE06 single point with band energies (14 atoms, 8 k-points, bands at 2 k-points): 23 s on 16 vCPUs (AMD EPYC).", "HSE06+SOC single point with band energies (14 atoms, 8 k-points, bands at 2 k-points): 2.1 min on 32 vCPUs (AMD EPYC).", "Together these used 89 vCPU-minutes."]}}